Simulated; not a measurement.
{"formula": "SbO2H5F6", "space_group": "P-1", "property": "Mössbauer parameters", "of": {"nucleus": "121Sb"}, "method": {"name": "r²SCAN+rVV10", "program": "dft", "known_error": "In our tests its isomer shifts missed 16 measured ones by 0.5 mm/s on average, and its quadrupole couplings missed 83 measured ones of various elements, three of them Sb's, by 10% in the median."}, "notes": ["The parameters are for atoms at rest. Velocities are for the γ ray of 37.13 keV. The coupling is eQVzz, for the ground level's tabulated quadrupole moment Q of −543 mb (Stone, IAEA, INDC(NDS)-0833, 2021).", "The isomer shift is against InSb, from the density at the nucleus by a straight line that is fitted to the measured shifts of 16 sites. In our tests that line put InSb itself at +0.47 mm/s, and not at zero. How well it ranks similar crystals hasn't been tested.", "Spin–orbit coupling is left out, which can move the gradients at and beside Sb. In our tests it moved some heavy elements' by next to nothing, and Bi's in Bi₂Se₃ by over half.", "The remaining notes are on the crystal's structure and ground state.", "In a crystal of molecules, the gap in r²SCAN+rVV10 was typically 35 to 45% narrower than by G₀W₀ in our tests."], "values": {"sites": {"Sb": {"isomer_shift_mm_per_s": 10.05, "quadrupole_coupling_mm_per_s": -0.9, "Vzz_1e21_V_per_m2": 2.06, "asymmetry": 0.55, "Vzz_axis": "at 79° to its shortest bond (to F)"}}}, "structure": {"cell": {"a": 6.376, "b": 7.495, "c": 7.598, "alpha": 100.6, "beta": 109.08, "gamma": 114.51}, "sites": [["Sb", "2i", 0.4597, 0.1902, 0.7626], ["O", "2i", 0.0416, 0.5045, 0.6675], ["O", "2i", 0.0767, 0.1431, 0.1505], ["H", "1a", 0, 0, 0], ["H", "1g", 0, 0.5, 0.5], ["H", "2i", 0.0467, 0.38, 0.684], ["H", "2i", 0.1702, 0.2792, 0.1405], ["H", "2i", 0.1927, 0.1391, 0.2691], ["H", "2i", 0.2062, 0.6295, 0.7669], ["F", "2i", 0.1482, 0.1907, 0.7128], ["F", "2i", 0.2289, 0.8074, 0.1831], ["F", "2i", 0.2702, 0.8939, 0.6435], ["F", "2i", 0.3529, 0.5091, 0.1178], ["F", "2i", 0.4274, 0.2148, 0.5121], ["F", "2i", 0.4976, 0.1885, 0.0211]], "relaxed_in": "r²SCAN+rVV10", "starting_structure": "a calculated one from the Materials Project"}, "ground_state": {"method": "r²SCAN+rVV10", "program": "dft", "energy_above_hull_meV_per_atom": 0, "magnetic_order": "none"}, "notes_on_the_results": {"notes": ["By Löwdin's projections, Sb's valence shell holds 0.87 s and 1.46 p electrons, of which the p orbital along the axis of Vzz holds 0.49 electrons, and the two across it 0.49 each on average. These counts move charge from anions to cations, so they compare only between sites with like neighbours, and to about 0.03 electron. In our tests an imbalance of under 0.2 electron followed the gradient poorly. In a few test crystals an s electron was worth about −19 mm/s of shift, and a p electron +1.", "The remaining notes are on the crystal's structure and ground state.", "The crystal's relaxation began in space group P1 with 28 atoms in the primitive cell, and ended within 0.03 Å of the higher symmetry of space group P-1."]}, "run_times": {"this_property": ["r²SCAN+rVV10 single point with electric field gradients (28 atoms, 150 k-points): 23 s on 16 vCPUs (Intel Xeon).", "r²SCAN+rVV10 single point (28 atoms, 150 k-points): 42 s on 16 vCPUs (Intel Xeon).", "Together these used 17 vCPU-minutes."]}}